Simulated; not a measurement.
{"formula": "TlCo2O4", "space_group": "P2/m", "property": "a calculation that gave no result", "of": {"calculation": "the spins' linear response", "settings": {"transition": "Néel", "functional": "r2SCAN"}}, "method": {"name": "the spins' linear response, for the crystal as relaxed in r²SCAN+U (U = 2.3 eV on Co)", "program": "dft"}, "notes": ["The remaining notes are on the crystal's structure and ground state.", "In our tests on oxides, the gap in r²SCAN with a U missed measured ones by 0.5 eV on average, and was about as often too wide as too narrow.", "r²SCAN+U can choose the wrong magnetic order, or give one to a crystal that really has none."], "structure": {"cell": {"a": 4.828, "b": 2.892, "c": 6.655, "beta": 103.05}, "sites": [["Tl", "1a", 0, 0, 0], ["Co", "1f", 0, 0.5, 0.5], ["Co", "1g", 0.5, 0, 0.5], ["O", "2m", 0.2062, 0, 0.6479], ["O", "2n", 0.2841, 0.5, 0.3532]], "relaxed_in": "r²SCAN+U (U = 2.3 eV on Co)", "starting_structure": "a calculated one, made by putting other elements into a structure from the Materials Project or the Crystallography Open Database and relaxing it with the learned potential PET-OMat"}, "ground_state": {"method": "r²SCAN+U", "program": "dft", "energy_above_hull_meV_per_atom": 163, "magnetic_order": "antiferromagnetic"}, "notes_on_the_results": {"notes": ["The calculation in r²SCAN gave no ordering temperature. The response leaves out the U with which the crystal was relaxed. In this calculation its electrons settled in a metallic state, which is probably not their lowest, so there are no values."]}, "run_times": {"this_calculation": ["r²SCAN single point (14 atoms, 80 k-points, spin-polarised, light settings): 3.0 min on 4 vCPUs (Intel Xeon)."]}}